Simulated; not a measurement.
{"series": "Loss of X from AlMe2X as a radical, in the gas", "what_changes": "the ligand X", "about": "These values are gathered from the members' own records, and the series may have further members that aren't given here. A pair of members is compared in the methods that have both. The methods disagree on it if two put it in opposite orders, each by more than any stated margin, and it's otherwise too close to tell if one is within that margin. Signs are counted likewise. A percentage is null where the mean size is within the margin. Agreement between methods doesn't show that they're right.", "quantities": [{"quantity": "the reaction's enthalpy at 298 K, in kJ/mol", "methods_and_checks": ["Single points, in Gaussian bases, on PBE0-D3(BJ) structures, with shared vibrational and spin–orbit terms. CCSD(T) is in a triple-zeta basis, with MP2's correction to quadruple zeta. A member may never have been made. The check that follows covers only the members that are marked as within it. On 36 measured main-group bond enthalpies (nearly all to H, halogens or alkyls, and none of them to Ga or In), ωB97M-V is off by a mean of 10 kJ/mol (3.1%), and passes the marks that were set beforehand."], "members": [{"member": "AlCpMe2 (X = Cp)", "ωB97M-V": 347.0, "PBE0-D3(BJ)": 326.5, "r²SCAN-D4": 318.1, "ωB97M(2)": 342.9, "CCSD(T)": 333.9}, {"member": "Al(allyl)Me2 (X = allyl, allyl)", "note": "The DFT code warned of allyl in CCSD(T) (reference not lowest), so that method's value is less sure.", "ωB97M-V": 298.2, "PBE0-D3(BJ)": 275.4, "r²SCAN-D4": 265.5, "ωB97M(2)": 293.5, "CCSD(T)": 285.5}, {"member": "AlHMe2 (X = H)", "ωB97M-V": 362.8, "PBE0-D3(BJ)": 335.1, "r²SCAN-D4": 339.4, "ωB97M(2)": 358.3, "CCSD(T)": 357.2}, {"member": "AlMe3 (X = Me)", "ωB97M-V": 356.5, "PBE0-D3(BJ)": 332.0, "r²SCAN-D4": 319.8, "ωB97M(2)": 351.7, "CCSD(T)": 344.5}, {"member": "AlMe2Et (X = Et)", "ωB97M-V": 330.5, "PBE0-D3(BJ)": 304.3, "r²SCAN-D4": 291.5, "ωB97M(2)": 327.4, "CCSD(T)": 321.8}, {"member": "AlMe2(nPr) (X = nPr, propyl)", "ωB97M-V": 335.1, "PBE0-D3(BJ)": 308.7, "r²SCAN-D4": 296.1, "ωB97M(2)": 331.7, "CCSD(T)": 326.1}, {"member": "AlMe2(iPr) (X = iPr, isopropyl)", "ωB97M-V": 309.2, "PBE0-D3(BJ)": 281.0, "r²SCAN-D4": 267.9, "ωB97M(2)": 307.5, "CCSD(T)": 303.2}, {"member": "AlMe2(nBu) (X = nBu, butyl)", "ωB97M-V": 340.2, "PBE0-D3(BJ)": 313.8, "r²SCAN-D4": 300.8, "ωB97M(2)": 335.1, "CCSD(T)": 329.3}, {"member": "AlMe2(iBu) (X = iBu, isobutyl)", "ωB97M-V": 338.8, "PBE0-D3(BJ)": 312.0, "r²SCAN-D4": 299.8, "ωB97M(2)": 335.0, "CCSD(T)": 329.2}, {"member": "AlMe2(tBu) (X = tBu, tert-butyl)", "ωB97M-V": 297.8, "PBE0-D3(BJ)": 266.9, "r²SCAN-D4": 254.2, "ωB97M(2)": 296.9, "CCSD(T)": 293.0}, {"member": "AlMe2(CH2tBu) (X = CH2tBu, neopentyl)", "ωB97M-V": 341.3, "PBE0-D3(BJ)": 314.0, "r²SCAN-D4": 301.6, "ωB97M(2)": 336.8, "CCSD(T)": 330.7}, {"member": "AlMe2(CH2SiMe3) (X = CH2SiMe3, trimethylsilylmethyl)", "ωB97M-V": 364.1, "PBE0-D3(BJ)": 340.0, "r²SCAN-D4": 327.9, "ωB97M(2)": 359.3, "CCSD(T)": 352.9}, {"member": "AlMe2(CH2Ph) (X = CH2Ph, benzyl)", "ωB97M-V": 305.5, "PBE0-D3(BJ)": 280.4, "r²SCAN-D4": 268.9, "ωB97M(2)": 303.1, "CCSD(T)": 296.2}, {"member": "AlMe2(CF3) (X = CF3, trifluoromethyl)", "ωB97M-V": 358.9, "PBE0-D3(BJ)": 320.9, "r²SCAN-D4": 315.5, "ωB97M(2)": 350.3, "CCSD(T)": 345.8}, {"member": "AlMe2(vinyl) (X = vinyl, vinyl)", "ωB97M-V": 392.6, "PBE0-D3(BJ)": 366.2, "r²SCAN-D4": 354.1, "ωB97M(2)": 390.1, "CCSD(T)": 383.7}, {"member": "AlMe2Ph (X = Ph)", "ωB97M-V": 403.2, "PBE0-D3(BJ)": 375.2, "r²SCAN-D4": 361.5, "ωB97M(2)": 401.1, "CCSD(T)": 394.1}, {"member": "AlMe2(SiH3) (X = SiH3, silyl)", "ωB97M-V": 300.8, "PBE0-D3(BJ)": 284.2, "r²SCAN-D4": 273.0, "ωB97M(2)": 295.3, "CCSD(T)": 294.6}, {"member": "AlMe2(SiMe3) (X = SiMe3, trimethylsilyl)", "ωB97M-V": 293.1, "PBE0-D3(BJ)": 272.6, "r²SCAN-D4": 260.7, "ωB97M(2)": 287.1, "CCSD(T)": 287.7}, {"member": "AlMe2(SiCl3) (X = SiCl3, trichlorosilyl)", "ωB97M-V": 316.7, "PBE0-D3(BJ)": 296.5, "r²SCAN-D4": 282.7, "ωB97M(2)": 311.9, "CCSD(T)": 311.0}, {"member": "AlMe2(GeH3) (X = GeH3, germyl)", "ωB97M-V": 292.3, "PBE0-D3(BJ)": 281.4, "r²SCAN-D4": 274.0, "ωB97M(2)": 293.6, "CCSD(T)": 294.3}, {"member": "AlMe2F (X = F)", "ωB97M-V": 675.6, "PBE0-D3(BJ)": 644.7, "r²SCAN-D4": 657.4, "ωB97M(2)": 668.8, "CCSD(T)": 672.9}, {"member": "AlMe2Cl (X = Cl)", "ωB97M-V": 522.2, "PBE0-D3(BJ)": 500.5, "r²SCAN-D4": 505.4, "ωB97M(2)": 514.1, "CCSD(T)": 509.1}, {"member": "AlMe2Br (X = Br)", "ωB97M-V": 443.9, "PBE0-D3(BJ)": 432.9, "r²SCAN-D4": 437.2, "ωB97M(2)": 446.7, "CCSD(T)": 444.1}, {"member": "AlMe2I (X = I)", "ωB97M-V": 360.7, "PBE0-D3(BJ)": 354.6, "r²SCAN-D4": 352.8, "ωB97M(2)": 366.6, "CCSD(T)": 363.7}, {"member": "AlMe2(NCO) (X = NCO, isocyanato)", "ωB97M-V": 535.4, "PBE0-D3(BJ)": 515.3, "r²SCAN-D4": 511.6, "ωB97M(2)": 534.5, "CCSD(T)": 528.9}, {"member": "AlMe2(NH2) (X = NH2, amido)", "ωB97M-V": 467.2, "PBE0-D3(BJ)": 438.5, "r²SCAN-D4": 434.9, "ωB97M(2)": 464.1, "CCSD(T)": 458.5}, {"member": "AlMe2(NHMe) (X = NHMe, methylamido)", "ωB97M-V": 431.7, "PBE0-D3(BJ)": 402.6, "r²SCAN-D4": 396.8, "ωB97M(2)": 430.7, "CCSD(T)": 427.9}, {"member": "AlMe2(NHEt) (X = NHEt, ethylamido)", "ωB97M-V": 432.7, "PBE0-D3(BJ)": 403.8, "r²SCAN-D4": 398.1, "ωB97M(2)": 432.0, "CCSD(T)": 429.7}, {"member": "AlMe2(NHiPr) (X = NHiPr, isopropylamido)", "ωB97M-V": 437.3, "PBE0-D3(BJ)": 408.2, "r²SCAN-D4": 402.7, "ωB97M(2)": 436.4, "CCSD(T)": 433.5}, {"member": "AlMe2(NHtBu) (X = NHtBu, tert-butylamido)", "ωB97M-V": 435.2, "PBE0-D3(BJ)": 405.2, "r²SCAN-D4": 399.8, "ωB97M(2)": 433.4, "CCSD(T)": 430.2}, {"member": "AlMe2(NMe2) (X = NMe2, dimethylamido)", "ωB97M-V": 405.5, "PBE0-D3(BJ)": 376.2, "r²SCAN-D4": 369.1, "ωB97M(2)": 405.7, "CCSD(T)": 404.0}, {"member": "AlMe2(NEtMe) (X = NEtMe, ethylmethylamido)", "ωB97M-V": 402.1, "PBE0-D3(BJ)": 372.8, "r²SCAN-D4": 365.4, "ωB97M(2)": 402.3, "CCSD(T)": 401.3}, {"member": "AlMe2(NEt2) (X = NEt2, diethylamido)", "ωB97M-V": 399.0, "PBE0-D3(BJ)": 369.5, "r²SCAN-D4": 361.8, "ωB97M(2)": 399.2, "CCSD(T)": 398.8}, {"member": "AlMe2(NiPr2) (X = NiPr2, diisopropylamido)", "ωB97M-V": 396.9, "PBE0-D3(BJ)": 366.1, "r²SCAN-D4": 357.0, "ωB97M(2)": 394.4, "CCSD(T)": 392.7}, {"member": "AlMe2(NC4H8) (X = NC4H8, pyrrolidino)", "ωB97M-V": 398.7, "PBE0-D3(BJ)": 368.4, "r²SCAN-D4": 360.8, "ωB97M(2)": 399.2, "CCSD(T)": 397.5}, {"member": "AlMe2(NSi2H6) (X = NSi2H6, disilylamido)", "ωB97M-V": 491.7, "PBE0-D3(BJ)": 462.6, "r²SCAN-D4": 454.3, "ωB97M(2)": 491.9, "CCSD(T)": 490.6}, {"member": "AlMe2(hmds) (X = hmds, bis(trimethylsilyl)amido)", "ωB97M-V": 483.3, "PBE0-D3(BJ)": 454.2, "r²SCAN-D4": 444.6, "ωB97M(2)": 479.8, "CCSD(T)": 478.7}, {"member": "AlMe2(OH) (X = OH, hydroxo)", "ωB97M-V": 552.9, "PBE0-D3(BJ)": 522.7, "r²SCAN-D4": 527.7, "ωB97M(2)": 550.2, "CCSD(T)": 549.0}, {"member": "AlMe2(OMe) (X = OMe, methoxo)", "ωB97M-V": 489.5, "PBE0-D3(BJ)": 456.7, "r²SCAN-D4": 457.1, "ωB97M(2)": 489.5, "CCSD(T)": 493.0}, {"member": "AlMe2(OEt) (X = OEt, ethoxo)", "ωB97M-V": 489.8, "PBE0-D3(BJ)": 456.7, "r²SCAN-D4": 457.0, "ωB97M(2)": 490.4, "CCSD(T)": 494.6}, {"member": "AlMe2(OiPr) (X = OiPr, isopropoxo)", "ωB97M-V": 499.0, "PBE0-D3(BJ)": 465.8, "r²SCAN-D4": 466.0, "ωB97M(2)": 498.6, "CCSD(T)": 501.3}, {"member": "AlMe2(OtBu) (X = OtBu, tert-butoxo)", "ωB97M-V": 499.8, "PBE0-D3(BJ)": 466.2, "r²SCAN-D4": 466.0, "ωB97M(2)": 498.2, "CCSD(T)": 501.2}, {"member": "AlMe2(OCH2CF3) (X = OCH2CF3, 2,2,2-trifluoroethoxo)", "ωB97M-V": 510.1, "PBE0-D3(BJ)": 475.9, "r²SCAN-D4": 476.8, "ωB97M(2)": 509.1, "CCSD(T)": 512.6}, {"member": "AlMe2(OPh) (X = OPh, phenoxo)", "ωB97M-V": 433.6, "PBE0-D3(BJ)": 404.7, "r²SCAN-D4": 401.9, "ωB97M(2)": 431.3, "CCSD(T)": 429.5}, {"member": "AlMe2(OSiH3) (X = OSiH3, siloxo)", "ωB97M-V": 576.8, "PBE0-D3(BJ)": 544.9, "r²SCAN-D4": 545.6, "ωB97M(2)": 576.8, "CCSD(T)": 580.7}, {"member": "AlMe2(OSiMe3) (X = OSiMe3, trimethylsiloxo)", "ωB97M-V": 574.5, "PBE0-D3(BJ)": 542.0, "r²SCAN-D4": 541.6, "ωB97M(2)": 573.9, "CCSD(T)": 578.2}, {"member": "AlMe2(SH) (X = SH, sulfanyl)", "ωB97M-V": 418.6, "PBE0-D3(BJ)": 400.1, "r²SCAN-D4": 398.8, "ωB97M(2)": 413.9, "CCSD(T)": 408.7}, {"member": "AlMe2(SMe) (X = SMe, methanethiolato)", "ωB97M-V": 389.6, "PBE0-D3(BJ)": 369.6, "r²SCAN-D4": 367.3, "ωB97M(2)": 386.1, "CCSD(T)": 382.8}, {"member": "AlMe2(StBu) (X = StBu, tert-butanethiolato)", "ωB97M-V": 394.2, "PBE0-D3(BJ)": 373.9, "r²SCAN-D4": 371.3, "ωB97M(2)": 389.9, "CCSD(T)": 386.6}, {"member": "AlMe2(O2CH) (X = O2CH, formato)", "note": "CCSD(T) is unsure for O2CH, whose T1 diagnostic is 0.050. The DFT code warned of O2CH in CCSD(T) (other roots, reference not lowest), so that method's value is less sure.", "ωB97M-V": 596.5, "PBE0-D3(BJ)": 552.7, "r²SCAN-D4": 539.4, "ωB97M(2)": 588.8, "CCSD(T)": 593.3}, {"member": "AlMe2(OAc) (X = OAc, acetato)", "note": "The DFT code warned of OAc in CCSD(T) (other roots, reference not lowest), so that method's value is less sure.", "ωB97M-V": 599.9, "PBE0-D3(BJ)": 557.0, "r²SCAN-D4": 546.1, "ωB97M(2)": 589.6, "CCSD(T)": 592.2}, {"member": "AlMe2(acac) (X = acac, acetylacetonato)", "ωB97M-V": 582.3, "PBE0-D3(BJ)": 557.8, "r²SCAN-D4": 562.4, "ωB97M(2)": 578.0, "CCSD(T)": 575.3}, {"member": "AlMe2(hfac) (X = hfac, hexafluoroacetylacetonato)", "ωB97M-V": 589.5, "PBE0-D3(BJ)": 567.1, "r²SCAN-D4": 571.6, "ωB97M(2)": 585.0, "CCSD(T)": 582.1}, {"member": "AlMe2(Me-amd) (X = Me-amd, N,N'-dimethylacetamidinato)", "note": "The DFT code warned of Me-amd in CCSD(T) (reference not lowest), so that method's value is less sure.", "ωB97M-V": 505.5, "PBE0-D3(BJ)": 480.0, "r²SCAN-D4": 473.3, "ωB97M(2)": 505.2, "CCSD(T)": 501.6}, {"member": "AlMe2(iPr-amd) (X = iPr-amd, N,N'-diisopropylacetamidinato)", "ωB97M-V": 516.9, "PBE0-D3(BJ)": 491.5, "r²SCAN-D4": 483.8, "ωB97M(2)": 514.2, "CCSD(T)": 511.0}, {"member": "AlMe2(dmae) (X = dmae, 2-dimethylaminoethoxo)", "ωB97M-V": 581.2, "PBE0-D3(BJ)": 536.9, "r²SCAN-D4": 525.1, "ωB97M(2)": 580.5, "CCSD(T)": 589.4}, {"member": "AlMe2(dmp) (X = dmp, 3-dimethylaminopropyl)", "ωB97M-V": 441.5, "PBE0-D3(BJ)": 411.9, "r²SCAN-D4": 401.2, "ωB97M(2)": 439.6, "CCSD(T)": 436.2}], "agreement": {"margin": 4.0, "all methods": {"on_each_member's_sign": {"agree": 57, "disagree": 0}, "on_each_pair's_order": {"agree": 1479, "disagree": 31, "too_close_to_tell": 86}}, "PBE0-D3(BJ) against ωB97M-V": {"on_each_member's_sign": {"agree": 57, "disagree": 0}, "on_each_pair's_order": {"agree": 1517, "disagree": 12, "too_close_to_tell": 67}, "mean_difference": -27.2, "mean_absolute_difference_as_percent_of_the_mean_size": 6.3, "mean_absolute_difference_in_changes_between_members_as_percent_of_their_mean_size": 6.9}, "r²SCAN-D4 against ωB97M-V": {"on_each_member's_sign": {"agree": 57, "disagree": 0}, "on_each_pair's_order": {"agree": 1504, "disagree": 22, "too_close_to_tell": 70}, "mean_difference": -33.0, "mean_absolute_difference_as_percent_of_the_mean_size": 7.6, "mean_absolute_difference_in_changes_between_members_as_percent_of_their_mean_size": 9.6}, "ωB97M(2) against ωB97M-V": {"on_each_member's_sign": {"agree": 57, "disagree": 0}, "on_each_pair's_order": {"agree": 1541, "disagree": 0, "too_close_to_tell": 55}, "mean_difference": -2.6, "mean_absolute_difference_as_percent_of_the_mean_size": 0.7, "mean_absolute_difference_in_changes_between_members_as_percent_of_their_mean_size": 2.9}, "CCSD(T) against ωB97M-V": {"on_each_member's_sign": {"agree": 57, "disagree": 0}, "on_each_pair's_order": {"agree": 1527, "disagree": 4, "too_close_to_tell": 65}, "mean_difference": -4.72, "mean_absolute_difference_as_percent_of_the_mean_size": 1.4, "mean_absolute_difference_in_changes_between_members_as_percent_of_their_mean_size": 5.3}}}, {"quantity": "the length of the bond that breaks, in Å", "methods_and_checks": ["Relaxed in PBE0-D3(BJ), in the DFT code. On 33 measured gas-phase bond lengths, PBE0-D3(BJ) is off by a mean of 0.009 Å (0.5%), and passes the marks that were set beforehand."], "members": [{"member": "AlHMe2 (X = H)", "PBE0-D3(BJ)": 1.593}, {"member": "AlMe3 (X = Me)", "PBE0-D3(BJ)": 1.958}, {"member": "AlMe2Et (X = Et)", "PBE0-D3(BJ)": 1.965}, {"member": "AlMe2(nPr) (X = nPr, propyl)", "PBE0-D3(BJ)": 1.968}, {"member": "AlMe2(iPr) (X = iPr, isopropyl)", "PBE0-D3(BJ)": 1.976}, {"member": "AlMe2(nBu) (X = nBu, butyl)", "PBE0-D3(BJ)": 1.97}, {"member": "AlMe2(iBu) (X = iBu, isobutyl)", "PBE0-D3(BJ)": 1.966}, {"member": "AlMe2(tBu) (X = tBu, tert-butyl)", "PBE0-D3(BJ)": 1.984}, {"member": "AlMe2(CH2tBu) (X = CH2tBu, neopentyl)", "PBE0-D3(BJ)": 1.968}, {"member": "AlMe2(CH2SiMe3) (X = CH2SiMe3, trimethylsilylmethyl)", "PBE0-D3(BJ)": 1.951}, {"member": "AlMe2(CH2Ph) (X = CH2Ph, benzyl)", "PBE0-D3(BJ)": 1.977}, {"member": "AlMe2(CF3) (X = CF3, trifluoromethyl)", "PBE0-D3(BJ)": 2.036}, {"member": "AlMe2(vinyl) (X = vinyl, vinyl)", "PBE0-D3(BJ)": 1.949}, {"member": "AlMe2Ph (X = Ph)", "PBE0-D3(BJ)": 1.953}, {"member": "AlMe2(SiH3) (X = SiH3, silyl)", "PBE0-D3(BJ)": 2.464}, {"member": "AlMe2(SiMe3) (X = SiMe3, trimethylsilyl)", "PBE0-D3(BJ)": 2.473}, {"member": "AlMe2(SiCl3) (X = SiCl3, trichlorosilyl)", "PBE0-D3(BJ)": 2.465}, {"member": "AlMe2(GeH3) (X = GeH3, germyl)", "PBE0-D3(BJ)": 2.476}, {"member": "AlMe2F (X = F)", "PBE0-D3(BJ)": 1.659}, {"member": "AlMe2Cl (X = Cl)", "PBE0-D3(BJ)": 2.114}, {"member": "AlMe2Br (X = Br)", "PBE0-D3(BJ)": 2.271}, {"member": "AlMe2I (X = I)", "PBE0-D3(BJ)": 2.496}, {"member": "AlMe2(NCO) (X = NCO, isocyanato)", "PBE0-D3(BJ)": 1.783}, {"member": "AlMe2(NH2) (X = NH2, amido)", "PBE0-D3(BJ)": 1.774}, {"member": "AlMe2(NHMe) (X = NHMe, methylamido)", "PBE0-D3(BJ)": 1.776}, {"member": "AlMe2(NHEt) (X = NHEt, ethylamido)", "PBE0-D3(BJ)": 1.776}, {"member": "AlMe2(NHiPr) (X = NHiPr, isopropylamido)", "PBE0-D3(BJ)": 1.775}, {"member": "AlMe2(NHtBu) (X = NHtBu, tert-butylamido)", "PBE0-D3(BJ)": 1.779}, {"member": "AlMe2(NMe2) (X = NMe2, dimethylamido)", "PBE0-D3(BJ)": 1.781}, {"member": "AlMe2(NEtMe) (X = NEtMe, ethylmethylamido)", "PBE0-D3(BJ)": 1.781}, {"member": "AlMe2(NEt2) (X = NEt2, diethylamido)", "PBE0-D3(BJ)": 1.782}, {"member": "AlMe2(NiPr2) (X = NiPr2, diisopropylamido)", "PBE0-D3(BJ)": 1.788}, {"member": "AlMe2(NC4H8) (X = NC4H8, pyrrolidino)", "PBE0-D3(BJ)": 1.777}, {"member": "AlMe2(NSi2H6) (X = NSi2H6, disilylamido)", "PBE0-D3(BJ)": 1.808}, {"member": "AlMe2(hmds) (X = hmds, bis(trimethylsilyl)amido)", "PBE0-D3(BJ)": 1.807}, {"member": "AlMe2(OH) (X = OH, hydroxo)", "PBE0-D3(BJ)": 1.705}, {"member": "AlMe2(OMe) (X = OMe, methoxo)", "PBE0-D3(BJ)": 1.696}, {"member": "AlMe2(OEt) (X = OEt, ethoxo)", "PBE0-D3(BJ)": 1.698}, {"member": "AlMe2(OiPr) (X = OiPr, isopropoxo)", "PBE0-D3(BJ)": 1.697}, {"member": "AlMe2(OtBu) (X = OtBu, tert-butoxo)", "PBE0-D3(BJ)": 1.693}, {"member": "AlMe2(OCH2CF3) (X = OCH2CF3, 2,2,2-trifluoroethoxo)", "PBE0-D3(BJ)": 1.714}, {"member": "AlMe2(OPh) (X = OPh, phenoxo)", "PBE0-D3(BJ)": 1.712}, {"member": "AlMe2(OSiH3) (X = OSiH3, siloxo)", "PBE0-D3(BJ)": 1.695}, {"member": "AlMe2(OSiMe3) (X = OSiMe3, trimethylsiloxo)", "PBE0-D3(BJ)": 1.691}, {"member": "AlMe2(SH) (X = SH, sulfanyl)", "PBE0-D3(BJ)": 2.196}, {"member": "AlMe2(SMe) (X = SMe, methanethiolato)", "PBE0-D3(BJ)": 2.186}, {"member": "AlMe2(StBu) (X = StBu, tert-butanethiolato)", "PBE0-D3(BJ)": 2.186}]}]}